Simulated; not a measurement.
{"formula": "Pt9In2Sn", "space_group": "P4/mmm", "property": "optical response and colour of a metal", "method": {"name": "r²SCAN", "program": "dft", "known_error": "In our tests on 21 metals, its reflectance near 633 nm missed the measured one by 4 percentage points in the median, but by 19 to 28 in copper, TiN and AuAl₂, and in an earlier test by 38 in VN."}, "notes": ["The spectrum is that of independent particles, without local fields or spin–orbit coupling. The free electrons' damping isn't calculated, but taken as 0.1 eV. The transitions between bands are smeared by 0.1 eV, and their lifetimes, which would smooth peaks and dips, are left out.", "A reflectance is a flat surface's at normal incidence, and the colour is that of its mirror reflection in daylight. They and ε are means over polarisations. The film is free-standing and has that mean ε, and the sunlight is AM1.5G. The sphere is far smaller than the wavelength, and a value for a range is a mean over photon energy.", "The lowest plasmon is taken as the first energy at which ε₁ rises through zero with an ε₂ under 2, or under 5 if that zero is sharp. The strongest peak of energy loss can lie far higher. Over 8 eV ε₁ often grazes zero, so the plasmon can be many eV wide, and another zero could have counted. Its energy hasn't been tested against measurement."], "caution": "The crystal's structure or ground state is in some doubt; see the notes after the results.", "structure": {"cell": {"a": 4.016, "c": 12.052}, "sites": [["Pt", "1a", 0, 0, 0], ["Pt", "2e", 0, 0.5, 0.5], ["Pt", "2g", 0, 0, 0.3329], ["Pt", "4i", 0, 0.5, 0.1666], ["In", "2h", 0.5, 0.5, 0.3349], ["Sn", "1c", 0.5, 0.5, 0]], "relaxed_in": "r²SCAN", "starting_structure": "a calculated one from the Alexandria database"}, "values": {"unscreened_plasma_energy_of_free_electrons_eV": 3.44, "least_unscreened_plasma_energy_over_polarisations_eV": 3.19, "polarisation_of_plasmon_and_onset": "across c", "lowest_plasmon_eV": 22.57, "interband_onset_eV": null, "reflectance_percent": {"450 nm": 60, "550 nm": 68, "633 nm": 64, "650 nm": 64}, "permittivity_at_633_nm": {"ε1": 2.6, "ε2": 43}, "interband_ε2": {"0.5 eV": 20, "0.75 eV": 28, "1 eV": 33, "1.25 eV": 30, "1.5 eV": 36, "2 eV": 42, "3 eV": 15, "5 eV": 6.9}, "colour_CIELAB": {"L*": 85, "a*": -5, "b*": 5, "C*": 7}, "sunlight_absorbed_by_an_opaque_piece_percent": 39, "daylight_through_a_10_nm_film_percent": 11, "width_of_hyperbolic_range_eV": 0.0, "absorption_of_a_small_sphere_in_water_um2_per_um3": {"400 to 700 nm": 11, "700 to 1350 nm": 2.7}, "mean_interband_ε2_from_800_to_2500_nm": 30}, "ground_state": {"method": "r²SCAN", "program": "dft", "energy_above_hull_meV_per_atom": 2, "magnetic_order": "none"}, "notes_on_the_results": {"notes": ["The free electrons' plasma energy is 3.44 eV (3.6 across c and 3.2 along c). The plasmon is given for light polarised across c, where the crystal conducts best. That polarisation's ε₁ first rises through zero at 0.54 eV, but with an ε₂ of 26 that is too damped to count as a plasmon. The lowest zero that is sharp, or has little loss, is the plasmon at 22.57 eV.", "Up to 8 eV, the mean ε₂ of the transitions between bands has a local peak of 47 at 1.7 eV. For light polarised across c, the ε₂ of the transitions between bands is already over 1 at 0.3 eV, the lowest energy that is looked at, so no onset is given. A clear window, in which it stays under 1 just above the plasmon, is looked for only where the plasmon lies under 5 eV.", "The absorption of a small sphere of it in water has no strong, clear peak between 0.5 and 5 eV, but rises to 69 μm² per μm³ by 5 eV. The sphere's plasmon needs ε₁ near −3.5 and a small ε₂.", "From 6.49 eV to 6.68 eV, ε₁ is negative for one polarisation and positive for another. But to count as hyperbolic it has to be larger in size than ε₂ in both, and no such range is 0.05 eV wide. Within that stretch it comes nearest at 6.56 eV, where ε is 0.22 + 6.8i across c and −0.11 + 6.9i along c.", "The remaining notes are on the crystal's structure and ground state.", "Spin–orbit coupling takes the ground state's density of states at the Fermi level from 0.65 to 0.47 per eV per atom. So large a change may come from a sharp peak, and is then unreliable."]}, "run_times": {"this_property": ["r²SCAN single point with independent-particle optics (12 atoms, 324 k-points, 162-point k-mesh for the optics, 206 bands, k·p interpolation between the k-points): 2.5 min on 4 vCPUs (AMD EPYC)."]}}